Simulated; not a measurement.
{"reaction": "[WF₆(OH)]⁻ + HF ⇌ [WF₇]⁻ + H₂O", "what": "Exchange of hydroxide, oxide or water for HF, to give W(VI) with 7 × fluoride, at a net charge of −1", "ligand": {"name": "fluoride", "as_a_neutral_molecule": "HF", "SMILES_without_its_movable_protons,_and_with_its_donors_numbered": "[F-:1]"}, "about": "An equilibrium in water at 25 °C and infinite dilution, of the sort that decides what wet etches, cleans and polishes dissolve and keep in solution. A complex here has one central atom, and is given in its lowest form found, with whatever number of bound waters that has. Ions and ligands are crossed to fill series, so many of these species would really precipitate, polymerise or react further, or form too slowly to be seen, and none of that is considered.", "series": ["Exchange of hydroxide, oxide or water for HF, to give M(VI) with 7 × fluoride, at a net charge of −1", "Exchange of hydroxide, oxide or water for L, with a charge of 0, to give W(VI) with 7 × L, at a net charge of −1", "Exchange of hydroxide, oxide or water for HF, to give W(VI) with n × fluoride, at a net charge of −1", "Exchange of hydroxide, oxide or water for HF, to give W(VI) with 7 × fluoride, at a net charge of q"], "method": {"solvent": "There are two models of the water, both inside a continuum. The fuller one gives each solute 12 explicit outer waters, beyond any that are bound to its centre. The other has no outer waters. The continuum has no hydrogen bonds, and hydrates small or highly charged ions too weakly, so without outer waters a reaction that neutralises charge is often too favourable by many powers of ten.", "structures": "The learned potential OrbMol-v2, with a cheap continuum and corrections from DFT, searched the number of bound waters, the donors, the protons' places, the shape and the conformation. The lowest forms were then relaxed in B3LYP-D4 by PySCF, in C-PCM water with SMD's radii, with def2-SVP on H to F, def2-TZVP on heavier atoms (less the main groups' f functions), and diffuse functions on N, chalcogens and halogens. They were ranked by their free energy in ωB97M-V, the main method, less 8 kJ/mol for each bound water, which is our estimate of its gain from outer waters. The lowest was given outer waters, as were any close second and any likely form with one or two more bound waters, which may last only among outer ones. The lowest of those was then taken, by that method and the potential's vibrations, or by DFT's own where those were in doubt. It's used in every method. The model with no outer waters uses the form from which that cluster was begun, which needn't be its own lowest. Except under its clusters, a species is described below as it is with no outer waters.", "outer_waters": "The learned potential searched about 250 arrangements of the outer waters on that form, and B3LYP-D4 relaxed the whole of the likeliest cluster in which the solute keeps its protons and ligands. Its vibrations are from one-sided differences of DFT's forces, less the potential's estimate of their anharmonic error. A solute X has the chemical potential of X(H₂O)₁₂, less that of (H₂O)₁₂ at a twelfth of the liquid's concentration. One minimum so stands for the liquid's many arrangements. Bound waters may come off as it relaxes, which leaves more than 12 outer ones, and those further ones are subtracted at water's own chemical potential. The solute's conformation isn't searched again among the waters, so it may keep an inner hydrogen bond that they would really open. A free ligand, or an ion with only water's ligands, usually has the mean of two or three independent searches. Any CCSD(T) value with outer waters is ωB97M-V's, plus what CCSD(T) changes in the reaction without them, in which each proton is for this counted as H₃O⁺ less H₂O. There is none if a species has another form among the waters.", "free_energies": "All methods share the terms for nuclear motion: a rigid rotor with B3LYP-D4's unscaled harmonic vibrations, from differences of its forces, with Grimme's free-rotor entropy for modes under about 100 cm⁻¹. Small imaginary wavenumbers, which waters' nearly free turns often give, count as real. The terms include the spin's multiplicity and the symmetry number, which for a complex and its clusters is that of its donors on the nearest ideal polyhedron, halved if it's chiral and its ligand isn't. A linear complex has the whole molecule's, if that is larger. Other forms, conformers and orbital degeneracy aren't counted. Solutes are at 1 mol/L, and water is the pure liquid.", "stand_ins": "So it searched again, with a closed-shell element standing in for the centre, for the forms and outer waters of [WF₆(OH)]⁻, and for the forms and outer waters of [WF₇]⁻. DFT relaxed both results with the real element, and the second was taken if it was clearly lower or a new form.", "energies": "Final energies are single points by PySCF, in the def2-TZVPD basis with density fitting, in SMD's continuum of water at 25 °C, with SMD18's radii for Br and I and at least 2 Å for each metal. Elements past Kr have def2's scalar-relativistic core potentials, and there is no other relativity, no spin–orbit coupling and no counterpoise correction. The second continuum is C-PCM, with 1.2 times the van der Waals radii (1.32 Å for H, and at least 2.4 Å for metals) and no surface tensions. The values in a vacuum are on the same structures. There most ions with two or more negative charges don't bind their last electrons, which only the basis holds in. CCSD(T) is a composite estimate of its basis limit in a vacuum, with ωB97M-V's solvation energy added: Hartree–Fock in quadruple zeta, MP2's correlation extrapolated from triple and quadruple zeta (both by PySCF), and Psi4's DLPNO-CCSD(T) less its local MP2 in triple zeta, with its normal cut-offs, but for a tight one on pairs and looser ones on triples. The bases are jun-cc-pV(n+d)Z for H, B to F and Al to Cl, cc-pwCVnZ for the d block, and aug-cc-pwCVnZ less its highest diffuse shell for the heavier p block, with core potentials from Cu on. The d block's outer cores and the heavier p block's d shells are correlated, and other cores are frozen. On 14 small reactions of ours, the local approximation was 0.014 eV (0.6% of their mean size) from canonical CCSD(T) on average, and at most 0.04 eV (3%), and bound every complex a little too weakly. The local approximation can err more for a metal's oxo ions than for other species. On seven such reactions it was within 0.04 eV of canonical CCSD(T) for four, and off by 1.0, 2.2 and 2.3 powers of ten for the rest, the last being for HMnO₄'s pKa with no outer waters, which it puts at −2.0 against the canonical −4.3 (about 50% off).", "water": "With outer waters, a water molecule's chemical potential is the step from (H₂O)₁₂ to (H₂O)₁₃, by the means of about 16 searches of each. Without them, it's that of one molecule in the continuum, at 55.34 mol/L.", "properties": "Charges, spins and Wiberg's bond orders are of ωB97M-V's orbitals in SMD, in intrinsic atomic orbitals that are built on the free atoms' Hartree–Fock orbitals. The frontier levels are that calculation's too, where the lowest empty one is often a diffuse state, and the dipole is about the centre of mass.", "tests": "Of 464 species that were searched again with twice the starts, 13 came out over 14 kJ/mol lower with outer waters, which is 2.5 powers of ten in a constant, and 13 as much higher. The largest fall was 25 kJ/mol. Of 925 searches of outer waters on ions that had several, 1 ended over 25 kJ/mol above their middle one, or the lower of two. Such a stray is left out, but wouldn't be noticed in a complex with a ligand, which nearly always has only one. In 189 reactions with no outer waters, ωB97M-V/def2-QZVPPD was 2.9 kJ/mol from the main method on average (4.2% of their free energies' mean size). In 189 reactions with no outer waters, ωB97M-V by Psi4 was 0.9 kJ/mol from the main method on average (1.3% of their free energies' mean size).", "runs": "The runs below include those on rival forms, whose warnings needn't apply to the forms that are used."}, "no_value_with_outer_waters": "No cluster of [WF₆(OH)]⁻ lasted in DFT: in 5 attempts, a hydroxide or hydronium ion split off.", "results": [{"model": "with no outer waters", "equation": "[WF₆(OH)]⁻ + HF ⇌ [WF₇]⁻ + H₂O", "known_error": "We found too few measured constants of this sort to check it. As a rough guide, this is the check of our binding constants. Against 553 binding constants that were measured, or follow from measured constants, ωB97M-V's values with no outer waters were 9.3 powers of ten off on average (185% of their mean size), with a mean error of +9.3.", "log₁₀ K of exchange": {"ωB97M-V": 2.1, "PBE0-D3(BJ)": 1.9, "r²SCAN-D4": 2.9, "LC-ωPBE-D3(BJ)": 2.7, "CCSD(T)": 1.5}, "agreement": "The 5 methods agree in sign, and span 1.4, or 67% of ωB97M-V's value. They share the structures and the model of the water, whose errors aren't in that spread.", "in_another_continuum": {"ωB97M-V in C-PCM": 1.6}}], "free_energy's_parts_kJ_per_mol": {"ωB97M-V energy in a vacuum": -39.0, "ωB97M-V SMD solvation": 14.9, "B3LYP-D4 nuclear motion, with spin and symmetry": 12.1, "total with no outer waters": -12.0}, "second_search": {"about": "The species were searched again, with twice the starts and other random numbers, and their outer waters once more. The record's other values are the first search's.", "equation": "[WF₆(OH)]⁻ + HF ⇌ [WF₇]⁻ + H₂O", "ωB97M-V's log₁₀ K of exchange": {"with no outer waters": 2.5}, "ωB97M-V_free_energy_above_the_first_search's_form_with_no_outer_waters_kJ_per_mol": {"[WF₆(OH)]⁻": -0.2, "HF": 0.0, "[WF₇]⁻": -2.3}}, "species": [{"species": "[WF₆(OH)]⁻", "spin": "singlet", "coordination_number": 7, "shape": "capped octahedral", "opposite_each_other": ["F and OH"], "bonds_to_the_centre": [{"donor": "F", "B3LYP-D4_lengths_Å": [1.914, 1.914, 1.925, 1.926, 1.942, 1.943], "ωB97M-V_bond_orders": [0.68, 0.68, 0.67, 0.64, 0.62, 0.62]}, {"donor": "OH", "B3LYP-D4_lengths_Å": [1.885], "ωB97M-V_bond_orders": [1.0]}], "ωB97M-V_charges_e": {"W": 2.49, "F, on average": -0.53, "OH": -0.28}, "most_positive_proton": {"on": "O", "ωB97M-V_charge_e": 0.431, "B3LYP-D4_bond_length_Å": 0.974}, "ωB97M-V_levels_eV": {"highest filled": -12.178, "lowest empty": -0.835}, "ωB97M-V_dipole_D": 3.36, "ωB97M-V_SMD_solvation_energy_kJ_per_mol": -223.0, "CCSD_T1_diagnostic": 0.0199, "B3LYP-D4_zero_point_energy_kJ_per_mol": 71.5, "symmetry_number": 1, "searched": {"relaxations by the learned potential": 704, "constitutions ranked by DFT": 13, "forms that DFT began to relax": 14}}, {"species": "HF", "spin": "singlet", "most_positive_proton": {"on": "F", "ωB97M-V_charge_e": 0.511, "B3LYP-D4_bond_length_Å": 0.936}, "ωB97M-V_most_negative_donor's_charge_e": -0.51, "ωB97M-V_levels_eV": {"highest filled": -14.327, "lowest empty": 2.126}, "ωB97M-V_dipole_D": 2.17, "ωB97M-V_SMD_solvation_energy_kJ_per_mol": -17.9, "CCSD_T1_diagnostic": 0.01, "B3LYP-D4_zero_point_energy_kJ_per_mol": 23.4, "symmetry_number": 1, "searched": {"relaxations by the learned potential": 88, "constitutions ranked by DFT": 1, "forms that DFT began to relax": 1}, "its_clusters_with_outer_waters": [{"hydrogen_bonds_given_to_the_outer_waters": 1, "hydrogen_bonds_taken_from_them": 2, "ωB97M-V_charge_on_them_e": 0.17, "ωB97M-V_chemical_potential_less_that_with_no_outer_waters_kJ_per_mol": -12.1}, {"hydrogen_bonds_given_to_the_outer_waters": 1, "hydrogen_bonds_taken_from_them": 1, "ωB97M-V_charge_on_them_e": 0.16, "ωB97M-V_chemical_potential_less_that_with_no_outer_waters_kJ_per_mol": -9.1}, {"hydrogen_bonds_given_to_the_outer_waters": 1, "hydrogen_bonds_taken_from_them": 2, "ωB97M-V_charge_on_them_e": 0.17, "ωB97M-V_chemical_potential_less_that_with_no_outer_waters_kJ_per_mol": -8.6}]}, {"species": "[WF₇]⁻", "spin": "singlet", "coordination_number": 7, "shape": "capped octahedral", "bonds_to_the_centre": [{"donor": "F", "B3LYP-D4_lengths_Å": [1.898, 1.9, 1.9, 1.913, 1.914, 1.917, 1.918], "ωB97M-V_bond_orders": [0.72, 0.72, 0.72, 0.67, 0.69, 0.67, 0.67]}], "ωB97M-V_charges_e": {"W": 2.56, "F, on average": -0.51}, "ωB97M-V_levels_eV": {"highest filled": -13.005, "lowest empty": -1.144}, "ωB97M-V_dipole_D": 1.44, "ωB97M-V_SMD_solvation_energy_kJ_per_mol": -195.2, "CCSD_T1_diagnostic": 0.0198, "B3LYP-D4_zero_point_energy_kJ_per_mol": 42.0, "B3LYP-D4_symmetric_stretch_of_the_bonds_to_the_centre_cm⁻¹": 681, "symmetry_number": 3, "searched": {"relaxations by the learned potential": 880, "constitutions ranked by DFT": 4, "forms that DFT began to relax": 10}, "B3LYP-D4_harmonic_wavenumbers_cm⁻¹": "49 67 264 282 286 298 306 308 333 406 408 502 530 536 587 593 594 681", "B3LYP-D4_atoms_Å": "W 0.000 0.000 0.000; F 0.261 -1.881 0.233; F -0.575 1.539 -0.950; F 0.572 -0.425 -1.779; F -1.028 -0.326 1.564; F 1.887 -0.095 0.206; F -1.661 -0.612 -0.738; F 0.430 1.455 1.167", "its_clusters_with_outer_waters": [{"hydrogen_bonds_given_to_the_outer_waters": 0, "hydrogen_bonds_taken_from_them": 3, "ωB97M-V_charge_on_them_e": -0.1, "B3LYP-D4_bonds_to_the_centre_Å": {"F": [1.888, 1.889, 1.901, 1.903, 1.916, 1.921, 1.934]}, "ωB97M-V_chemical_potential_less_that_with_no_outer_waters_kJ_per_mol": 20.0}], "the_first_cluster's_B3LYP-D4_atoms_Å": "W 0.000 0.000 0.000; F 0.316 -1.822 -0.567; F 0.000 1.855 -0.413; F 1.572 0.207 -1.085; F -1.628 -0.849 0.446; F 1.337 -0.544 1.217; F -0.894 0.024 -1.695; F -0.521 0.848 1.623; O 1.747 -2.597 -2.945; H 1.236 -2.284 -2.178; H 1.791 -1.826 -3.574; O 4.380 -0.290 -1.134; H 3.473 -0.156 -0.810; H 4.419 -1.246 -1.393; O 3.907 1.030 -3.521; H 4.128 0.539 -2.693; H 4.622 1.705 -3.606; O 4.280 -2.894 -1.941; H 3.378 -2.845 -2.348; H 4.879 -3.085 -2.679; O 4.472 3.861 0.195; H 4.200 4.255 -0.668; H 4.924 4.575 0.669; O -0.114 1.269 -4.201; H -0.559 0.847 -3.447; H 0.523 1.888 -3.776; O 1.946 -0.557 -4.712; H 2.701 -0.009 -4.406; H 1.168 0.038 -4.601; O 5.827 3.022 -3.290; H 5.174 3.714 -3.053; H 6.064 2.622 -2.419; O 1.867 2.710 -2.824; H 1.547 2.425 -1.953; H 2.584 2.060 -3.053; O 3.725 4.667 -2.341; H 3.436 5.564 -2.566; H 2.961 4.071 -2.541; O 6.161 1.869 -0.767; H 5.588 1.076 -0.848; H 5.588 2.547 -0.339; O 0.468 -4.737 -4.141; H -0.299 -4.371 -4.605; H 0.901 -3.955 -3.722"}], "run_times": ["a search by a learned potential (OrbMol-v2, with a cheap continuum), with single points by B3LYP-D4 in C-PCM water in PySCF, 4 runs (2 to 12 atoms): 18 to 112 s each on 8 vCPUs (AMD EPYC).", "relaxation of the likeliest forms by B3LYP-D4 in C-PCM water, in PySCF, 4 runs (9 to 12 atoms): 149 to 274 s each on 8 vCPUs (AMD EPYC).", "a search by a learned potential (OrbMol-v2, with a cheap continuum), with single points and forces by B3LYP-D4 in C-PCM water in PySCF (12 atoms): 138 s on 8 vCPUs (AMD EPYC).", "a search by a learned potential (OrbMol-v2, with a cheap continuum and a closed-shell stand-in for the centre), with single points by B3LYP-D4 in C-PCM water in PySCF (12 atoms): 63 s on 8 vCPUs (Intel Xeon).", "a search by a learned potential (OrbMol-v2, with a cheap continuum and a closed-shell stand-in for the centre), with single points and forces by B3LYP-D4 in C-PCM water in PySCF (12 atoms): 131 s on 8 vCPUs (AMD EPYC).", "relaxation of the likeliest forms by B3LYP-D4 in C-PCM water, in PySCF, 7 runs (2 to 8 atoms): 16 to 393 s each on 4 vCPUs (AMD EPYC).", "vibrations by B3LYP-D4 in C-PCM water, in PySCF, 7 runs (2 to 9 atoms): 5 to 269 s each on 4 vCPUs (AMD EPYC, Intel Xeon).", "def2-TZVPD single points in PySCF, in four functionals in SMD water, and in ωB97M-V also in C-PCM and a vacuum, 16 runs (2 to 9 atoms): 9 to 261 s each on 4 vCPUs (AMD EPYC).", "a search of outer waters by a learned potential (OrbMol-v2, with a cheap continuum), 8 runs (38 to 45 atoms): 374 to 795 s each on 32 vCPUs (AMD EPYC, Intel Xeon).", "relaxation with outer waters by B3LYP-D4 in C-PCM water, in PySCF, 12 runs (38 to 45 atoms): 313 to 2,020 s each on 16 vCPUs (AMD EPYC, Intel Xeon).", "a search of outer waters by a learned potential (OrbMol-v2, with a cheap continuum), with a closed-shell stand-in for the centre, 4 runs (44 to 45 atoms): 604 to 1,595 s each on 32 vCPUs (AMD EPYC, Intel Xeon).", "vibrations with outer waters by B3LYP-D4 in C-PCM water, in PySCF, 8 runs (38 to 44 atoms): 759 to 1,980 s each on 32 vCPUs (AMD EPYC).", "def2-TZVPD single points in PySCF, in three functionals in SMD water, 4 runs (38 atoms): 488 to 857 s each on 8 vCPUs (AMD EPYC, Intel Xeon).", "a search by a learned potential (OrbMol-v2, with a cheap continuum), with single points by B3LYP-D4 in C-PCM water in PySCF, 3 runs (8 to 12 atoms): 45 to 122 s each on 16 vCPUs (AMD EPYC).", "a search by a learned potential (OrbMol-v2, with a cheap continuum), with single points and forces by B3LYP-D4 in C-PCM water in PySCF, 3 runs (8 to 12 atoms): 41 to 124 s each on 16 vCPUs (AMD EPYC).", "a search by a learned potential (OrbMol-v2, with a cheap continuum and a closed-shell stand-in for the centre), with single points by B3LYP-D4 in C-PCM water in PySCF, 3 runs (8 to 9 atoms): 42 to 56 s each on 16 vCPUs (AMD EPYC, Intel Xeon).", "a search by a learned potential (OrbMol-v2, with a cheap continuum and a closed-shell stand-in for the centre), with single points and forces by B3LYP-D4 in C-PCM water in PySCF, 3 runs (8 to 12 atoms): 38 to 107 s each on 16 vCPUs (AMD EPYC, Intel Xeon).", "def2-TZVPD single points in PySCF, in three functionals in SMD water, 2 runs (44 atoms): 1,134 to 1,384 s each on 16 vCPUs (AMD EPYC)."]}